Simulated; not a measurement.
{"formula": "NaAcCd2O4", "space_group": "I4/mmm", "property": "relaxed structure and formation energy", "method": {"name": "r²SCAN", "program": "dft", "known_error": "On oxides and halides in our tests, it missed measured formation enthalpies by 0.07 eV per atom and volumes by 1% on average."}, "notes": ["A learned potential took the relaxation's first steps, and DFT finished it. No distortion of lower symmetry was looked for, except any that an order of spins or orbitals brings, so the crystal may be unstable against one.", "The hull is built from a list of measured and predicted phases of these elements, in the same method. Most of those were relaxed by a learned potential and then loosely by DFT, which in a few left the potential's cell as it was.", "A label such as O1 counts that element's sites, in the structure's order.", "The formation energy is relative to bcc Na, hcp Cd, fcc Ac and O₂ molecules.", "Our list of phases has no other structure of this formula, so none was compared.", "Actinium has no stable isotope, so this crystal is radioactive.", "The gap of an oxide of Zn, Cd, In or tetravalent Sn in r²SCAN is often half the real one.", "With spin–orbit coupling a gap in r²SCAN is usually too narrow, so it needn't be nearer the real one than the gap without."], "caution": "Some of these results are doubtful; see the notes after them.", "structure": {"cell": {"a": 4.901, "c": 9.762}, "sites": [["Na", "2a", 0, 0, 0], ["Cd", "4d", 0, 0.5, 0.25], ["Ac", "2b", 0, 0, 0.5], ["O", "4c", 0, 0.5, 0], ["O", "4e", 0, 0, 0.2429]], "relaxed_in": "r²SCAN", "before_relaxation": {"source": "a calculated one from the Alexandria database", "space_group": "I4/mmm", "cell": {"a": 4.949, "c": 9.929}, "sites": [["Na", "2a", 0, 0, 0], ["Cd", "4d", 0, 0.5, 0.25], ["Ac", "2b", 0, 0, 0.5], ["O", "4c", 0, 0.5, 0], ["O", "4e", 0, 0, 0.2457]]}}, "values": {"formation_energy_eV_per_atom": -1.966, "energy_above_hull_meV_per_atom": 61, "cohesive_energy_eV_per_atom": 4.23, "band_gap_eV": 0.26, "gap_is_direct": true, "least_direct_gap_eV": 0.26, "density_g_per_cm3": 7.63, "volume_Å3_per_atom": 14.66, "magnetic_order": "none", "formation_energy_with_spin_orbit_eV_per_atom": -1.965, "band_gap_with_spin_orbit_eV": 0.0, "states_at_fermi_level_with_spin_orbit_per_eV_per_atom": 0.009, "dimensions_of_bonding": 3, "is_polar": false, "nearest_neighbours_Å": {"Na–O": 2.37, "Cd–O": 2.44, "Ac–O": 2.45}, "neighbours": {"Na": "6 O (2 at 2.37 and 4 at 2.45 Å) [NaO₆ octahedron]", "Cd": "6 O (2 at 2.44 and 4 at 2.45 Å) [CdO₆ octahedron]", "Ac": "6 O (4 at 2.45 and 2 at 2.51 Å) [AcO₆ octahedron]", "O1": "2 Cd at 2.44 Å, 2 Na at 2.45 Å and 2 Ac at 2.45 Å", "O2": "1 Na at 2.37 Å, 4 Cd at 2.45 Å and 1 Ac at 2.51 Å"}, "shortest_distances_of_other_pairs_Å": {"Na–Cd": 3.46, "Cd–Ac": 3.46, "Na–Ac": 3.47, "Cd–Cd": 3.47}, "lowest_mixture_of_other_formulas": [{"formula": "CdO", "space_group": "Fm-3m", "share_of_atoms": 0.5, "formation_energy_eV_per_atom": -1.257, "structure_is_from": "the Materials Project"}, {"formula": "NaAcO2", "space_group": "I4_1/amd", "share_of_atoms": 0.5, "formation_energy_eV_per_atom": -2.798, "structure_is_by_analogy": true}], "energy_above_that_mixture_meV_per_atom": 61}, "notes_on_the_results": {"notes": ["The values with spin–orbit coupling rest on a further run, with no atom moved. All the others leave it out. The states at the Fermi level that it has with the coupling are averaged over about 0.1 eV, and the mesh of k-points doesn't resolve so few.", "With a gap as narrow as this crystal's, r²SCAN can put the wrong valley lowest, as it does in Ge.", "Through its 6 O, Na shares edges with 8 Cd and 4 Ac, and corners with 4 Na (Na–O–Na 180°) and 2 Ac. Through its 6 O, Cd shares edges with 4 Na, 4 Cd and 4 Ac, and corners with 6 Cd (Cd–O–Cd 177 to 180°). Through its 6 O, Ac shares edges with 4 Na and 8 Cd, and corners with 2 Na and 4 Ac (Ac–O–Ac 180°).", "No moments survive from a start with parallel spins.", "The band gap is direct, at Γ.", "With spin–orbit coupling any gap is at most 0.02 eV."]}, "run_times": {"relaxation_and_ground_state": ["The learned potential PET-MAD, first guess at the structure, which DFT may not use (8 atoms): 8 s on 4 vCPUs (AMD EPYC).", "r²SCAN single point, 6 runs (8 atoms): from 7 s (5×5×5 k-mesh, light settings) to 22 s (8×8×8 k-mesh) on 4 vCPUs (Intel Xeon), summing to 84 s.", "r²SCAN relaxation (8 atoms, 147 k-points, 6 steps): 44 s on 4 vCPUs (Intel Xeon).", "r²SCAN single point with band energies, 3 runs (8 atoms, 200 k-points): from 12 s (bands at 16 k-points) to 22 s (bands at 112 k-points) on 4 vCPUs (Intel Xeon), summing to 47 s.", "r²SCAN+SOC single point with band energies (8 atoms, 5×5×5 k-mesh, bands at 8 k-points): 43 s on 4 vCPUs (Intel Xeon).", "r²SCAN+SOC single point with density of states (8 atoms, 147 k-points, 1,176-point k-mesh for the density of states): 27 s on 16 vCPUs (Intel Xeon).", "Together these used 22 vCPU-minutes."]}}